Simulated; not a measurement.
{"series": "NH at the O vacancy of amorphous SiO₂ in a stack of SiO₂ on strained Si₀.₇₅Ge₀.₂₅(001), by its depth at interface 1, strained Si₀.₇₅Ge₀.₂₅(001) under SiO₂", "what_changes": "its depth, and with it the local bonds and strain, which differ from site to site", "about": "These values are gathered from the members' own records, and the series may have further members that aren't given here. A pair of members is compared in the methods that have both. The methods disagree on it if two put it in opposite orders, each by more than any stated margin, and it's otherwise too close to tell if one is within that margin. Signs are counted likewise. A percentage is null where the mean size is within the margin. Agreement between methods doesn't show that they're right.", "quantities": [{"quantity": "the binding energy against the free atoms or radicals, in eV, with the Fermi level at mid-gap in Si₀.₇₅Ge₀.₂₅", "methods_and_checks": ["Plane-wave PAW DFT, with waves that fade out about a cutoff of 510 eV and end at 561, the one k-point (¼, ¼, ¼) and 0.01 eV of Gaussian smearing. The meta-GGA r²SCAN and the screened hybrid HSE06 each relaxed all the atoms, at a fixed lattice. The learned potential PET-MAD proposed the forms. Each defect is in its lowest held charge, and a group such as OH is whole unless a note says otherwise. A layer's band edges are calculated apart, in the same functional on a k-mesh, and lined up by the potential at its inner atoms. They are the bulk material's, and lack a thin layer's confinement, though a monolayer's are those of the lone sheet. A crystal's have r²SCAN's shift from spin–orbit coupling, which nothing else has, and a glass's lie in the tails of its bands. Against 10 measured activation energies of H₂'s reaction with dangling bonds and of the H's loss, with zero-point terms, HSE06 was 0.35 eV off on average (16% of their size). That missed our marks, but beat predicting no change between like cases. The others' mean misses were: HISS 0.36 eV (17%), r²SCAN 0.39 eV (18%). At the Si and Ge of a channel, its barriers counted from H₂ in the gas were on average 0.33 eV too low (21%), and its energies to free an H atom 0.48 eV too high (18%). Some of the measured barriers count from H₂ dissolved in the oxide, which could move that first error by 0.1 eV (6%) either way. Those are all in Si, SiGe, SiC or SiO₂, and no other material's, passivant's or step's energy was checked. r²SCAN's anharmonic X–H stretches were on average 2.6% from 12 measured ones, some of them on free surfaces. That failed our check, as it did no better between like cases than predicting no change. Against 10 measured levels of dangling bonds at Si and SiC under SiO₂, HSE06 was 0.58 eV off on average (28% of the gap). That failed our check, as it did no better between like cases than predicting no change. On Si its +1/0 levels were on average 0.31 eV too low (28%), and its 0/−1 levels 0.13 eV too high (12%). On SiC those of a C adatom over a second-layer C, which may not be the measured centre, were 2.01 eV too high (62%). Against 46 measured levels of main-group defects in bulk crystals, placed in the middle of such stacks' channels, HSE06 gave a value for 43, and was 0.13 eV off on average (7% of the gap). That missed our marks, but beat predicting no change between like cases. Against 24 measured levels of transition metals placed likewise, HSE06 was 0.18 eV off on average (13% of the gap). That passed our check. Against 9 measured levels in insulators, which are less surely assigned, HSE06 gave a value for 7, and was 0.54 eV off on average (8% of the insulator's calculated gap), mostly too low. That missed our marks, but beat predicting no change between like cases. Against 36 measured valence offsets at insulators, HSE06 was 0.73 eV off on average (36% of their size), mostly too low. That missed our marks, but beat predicting no change between like cases. HSE06's isotropic hyperfine couplings were a median of 22% from 9 measured ones. That missed our marks, but beat predicting no change between like cases. On SiO₂ on strained Si₀.₇₅Ge₀.₂₅(001): The disorder of so small a cell leaves a built-in field of about 0.5 V/nm in the film, in HSE06, which shifts its levels with depth. The alloy's order has two planes of pure Si and two of half Ge in turn, which a trend with depth will follow. The three planes beside interface 2 have no Ge."], "members": [{"member": "at a depth of -0.3 Å (O208, which was bonded to two Si)", "HSE06": 6.05, "HISS": 6.25, "r²SCAN": 6.17}, {"member": "at a depth of 0.4 Å (O203, which was bonded to two Si)", "HSE06": 5.77, "HISS": 5.96, "r²SCAN": 5.94}, {"member": "at a depth of 1.8 Å (O200, which was bonded to two Si)", "note": "In HSE06's charge −1 the group has come apart, as H210 has left it. In HSE06's charge −2 the group has come apart, as H210 has left it.", "HSE06": 6.26, "HISS": 6.51, "r²SCAN": 6.35}, {"member": "at a depth of 5.6 Å (O153, which was bonded to two Si)", "HSE06": 6.82, "HISS": 7.13, "r²SCAN": 6.89}], "agreement": {"margin": 0.05, "all methods": {"on_each_member's_sign": {"agree": 4, "disagree": 0}, "on_each_pair's_order": {"agree": 6, "disagree": 0}}, "HISS against HSE06": {"on_each_member's_sign": {"agree": 4, "disagree": 0}, "on_each_pair's_order": {"agree": 6, "disagree": 0}, "mean_difference": 0.238, "mean_absolute_difference_as_percent_of_the_mean_size": 3.8, "mean_absolute_difference_in_changes_between_members_as_percent_of_their_mean_size": 12.2}, "r²SCAN against HSE06": {"on_each_member's_sign": {"agree": 4, "disagree": 0}, "on_each_pair's_order": {"agree": 6, "disagree": 0}, "mean_difference": 0.113, "mean_absolute_difference_as_percent_of_the_mean_size": 1.8, "mean_absolute_difference_in_changes_between_members_as_percent_of_their_mean_size": 9.8}}}, {"quantity": "the energy that passivation takes up, in eV, with atoms exchanged with their elements and the Fermi level at mid-gap in Si₀.₇₅Ge₀.₂₅", "methods_and_checks": ["Plane-wave PAW DFT, with waves that fade out about a cutoff of 510 eV and end at 561, the one k-point (¼, ¼, ¼) and 0.01 eV of Gaussian smearing. The meta-GGA r²SCAN and the screened hybrid HSE06 each relaxed all the atoms, at a fixed lattice. The learned potential PET-MAD proposed the forms. Each defect is in its lowest held charge, and a group such as OH is whole unless a note says otherwise. A layer's band edges are calculated apart, in the same functional on a k-mesh, and lined up by the potential at its inner atoms. They are the bulk material's, and lack a thin layer's confinement, though a monolayer's are those of the lone sheet. A crystal's have r²SCAN's shift from spin–orbit coupling, which nothing else has, and a glass's lie in the tails of its bands. Against 10 measured activation energies of H₂'s reaction with dangling bonds and of the H's loss, with zero-point terms, HSE06 was 0.35 eV off on average (16% of their size). That missed our marks, but beat predicting no change between like cases. The others' mean misses were: HISS 0.36 eV (17%), r²SCAN 0.39 eV (18%). At the Si and Ge of a channel, its barriers counted from H₂ in the gas were on average 0.33 eV too low (21%), and its energies to free an H atom 0.48 eV too high (18%). Some of the measured barriers count from H₂ dissolved in the oxide, which could move that first error by 0.1 eV (6%) either way. Those are all in Si, SiGe, SiC or SiO₂, and no other material's, passivant's or step's energy was checked. r²SCAN's anharmonic X–H stretches were on average 2.6% from 12 measured ones, some of them on free surfaces. That failed our check, as it did no better between like cases than predicting no change. Against 10 measured levels of dangling bonds at Si and SiC under SiO₂, HSE06 was 0.58 eV off on average (28% of the gap). That failed our check, as it did no better between like cases than predicting no change. On Si its +1/0 levels were on average 0.31 eV too low (28%), and its 0/−1 levels 0.13 eV too high (12%). On SiC those of a C adatom over a second-layer C, which may not be the measured centre, were 2.01 eV too high (62%). Against 46 measured levels of main-group defects in bulk crystals, placed in the middle of such stacks' channels, HSE06 gave a value for 43, and was 0.13 eV off on average (7% of the gap). That missed our marks, but beat predicting no change between like cases. Against 24 measured levels of transition metals placed likewise, HSE06 was 0.18 eV off on average (13% of the gap). That passed our check. Against 9 measured levels in insulators, which are less surely assigned, HSE06 gave a value for 7, and was 0.54 eV off on average (8% of the insulator's calculated gap), mostly too low. That missed our marks, but beat predicting no change between like cases. Against 36 measured valence offsets at insulators, HSE06 was 0.73 eV off on average (36% of their size), mostly too low. That missed our marks, but beat predicting no change between like cases. HSE06's isotropic hyperfine couplings were a median of 22% from 9 measured ones. That missed our marks, but beat predicting no change between like cases. On SiO₂ on strained Si₀.₇₅Ge₀.₂₅(001): The disorder of so small a cell leaves a built-in field of about 0.5 V/nm in the film, in HSE06, which shifts its levels with depth. The alloy's order has two planes of pure Si and two of half Ge in turn, which a trend with depth will follow. The three planes beside interface 2 have no Ge."], "members": [{"member": "at a depth of -0.3 Å (O208, which was bonded to two Si)", "HSE06": -2.58, "HISS": -2.95, "r²SCAN": -2.71}, {"member": "at a depth of 0.4 Å (O203, which was bonded to two Si)", "HSE06": -2.31, "HISS": -2.65, "r²SCAN": -2.48}, {"member": "at a depth of 1.8 Å (O200, which was bonded to two Si)", "note": "In HSE06's charge −1 the group has come apart, as H210 has left it. In HSE06's charge −2 the group has come apart, as H210 has left it.", "HSE06": -2.79, "HISS": -3.21, "r²SCAN": -2.89}, {"member": "at a depth of 5.6 Å (O153, which was bonded to two Si)", "HSE06": -3.36, "HISS": -3.83, "r²SCAN": -3.44}], "agreement": {"margin": 0.05, "all methods": {"on_each_member's_sign": {"agree": 4, "disagree": 0}, "on_each_pair's_order": {"agree": 6, "disagree": 0}}, "HISS against HSE06": {"on_each_member's_sign": {"agree": 4, "disagree": 0}, "on_each_pair's_order": {"agree": 6, "disagree": 0}, "mean_difference": -0.4, "mean_absolute_difference_as_percent_of_the_mean_size": 14.5, "mean_absolute_difference_in_changes_between_members_as_percent_of_their_mean_size": 13.1}, "r²SCAN against HSE06": {"on_each_member's_sign": {"agree": 4, "disagree": 0}, "on_each_pair's_order": {"agree": 6, "disagree": 0}, "mean_difference": -0.12, "mean_absolute_difference_as_percent_of_the_mean_size": 4.3, "mean_absolute_difference_in_changes_between_members_as_percent_of_their_mean_size": 8.9}}}]}